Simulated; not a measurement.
{"material": "amorphous W₈₀N₂₀", "nominal_atomic_percent": {"N": 20, "W": 80}, "how_its_cells_were_made": "The learned potential PET-MAD-S 1.6 cooled 6 melts of about 100 atoms (starting temperature 4400 to 4500 K) at 98 to 860 K/ps, with its pressure corrected to DFT's, to 45% of their starting temperature, and then to 300 K in a few ps. VASP, in r²SCAN at one k-point, without spin, then relaxed each glass's atoms and volume at 0 K. Springs keep nitrogen atoms from pairing while a cell is hot, so a real melt might lose that nitrogen as gas. So fast a quench leaves more disorder than a real glass has, and the composition may really crystallise or unmix.", "cell": "Number 1 of 6. One cell's values scatter about the glass's.", "atoms_in_the_cell": {"N": 20, "W": 80}, "structure": {"method": "A learned potential's quench, relaxed in r²SCAN by VASP.", "cubic_cell_side_angstrom": 11.299, "positions_angstrom": {"N": [[6.92, 8.93, 5.52], [2.7, 0.63, 1.42], [8.2, 0.21, 5.59], [8.5, 6.2, 10.33], [8.42, 6.61, 2.47], [9.56, 2.97, 2.68], [4.73, 5.52, 2.27], [10.7, 10.53, 1.73], [9.69, 8.12, 4.8], [10.48, 0.47, 4.07], [10.16, 2.56, 6.03], [2.88, 0.85, 3.98], [2.64, 10.41, 7.26], [9.26, 5.06, 4.68], [8.48, 7.53, 7.2], [5.4, 0.01, 6.57], [11.2, 6.58, 11.22], [6.6, 9.64, 2.55], [4.62, 0.48, 9.33], [2.88, 5.27, 0.57]], "W": [[1.07, 4.68, 11.06], [10.61, 1.28, 2.23], [8.29, 4.48, 2.9], [7.96, 4.15, 10.84], [1.34, 8.69, 3.1], [1.04, 11.26, 4.41], [0.77, 5.92, 7.29], [6.98, 3.04, 8.26], [4.02, 0.1, 0.0], [5.43, 5.44, 4.24], [10.46, 8.07, 7.95], [9.7, 5.84, 0.96], [6.67, 6.97, 6.12], [10.31, 2.96, 11.03], [0.04, 4.12, 2.45], [8.05, 1.86, 1.31], [3.63, 6.76, 6.04], [7.66, 5.68, 8.4], [10.28, 5.54, 9.47], [4.4, 3.14, 5.0], [3.32, 10.34, 2.65], [10.11, 9.71, 3.59], [2.58, 8.87, 0.21], [1.72, 2.7, 4.03], [11.12, 4.18, 5.26], [6.47, 6.45, 1.88], [0.63, 1.89, 6.72], [2.4, 0.19, 9.04], [9.59, 11.07, 0.13], [0.33, 8.18, 5.59], [11.12, 1.08, 9.31], [10.37, 6.78, 3.38], [3.51, 3.43, 10.99], [5.98, 0.22, 1.77], [5.26, 9.35, 6.71], [4.11, 2.42, 8.41], [2.43, 3.89, 6.49], [8.89, 1.9, 4.36], [10.93, 8.58, 1.07], [6.38, 2.4, 3.5], [6.58, 1.61, 6.06], [3.66, 7.33, 2.81], [9.18, 1.05, 7.07], [5.13, 7.06, 8.39], [9.45, 5.91, 6.49], [5.54, 8.62, 4.03], [5.28, 8.91, 1.14], [3.03, 5.35, 8.7], [9.3, 8.21, 10.43], [2.91, 9.22, 5.32], [4.83, 9.37, 9.68], [1.17, 7.23, 9.83], [1.37, 3.19, 9.01], [8.42, 1.53, 9.79], [0.4, 9.74, 9.79], [7.58, 10.95, 3.79], [7.15, 10.35, 10.84], [8.81, 9.49, 6.06], [5.86, 1.88, 10.65], [6.44, 0.16, 8.42], [1.74, 5.88, 4.35], [1.12, 10.94, 0.75], [8.15, 8.59, 1.72], [3.92, 1.91, 2.37], [3.04, 4.44, 2.4], [6.73, 7.32, 10.68], [5.84, 3.84, 1.41], [3.88, 6.79, 10.89], [5.19, 4.67, 7.06], [2.74, 8.53, 8.16], [1.35, 6.54, 1.51], [7.36, 8.71, 8.47], [0.55, 10.48, 7.01], [4.85, 0.13, 4.53], [7.47, 4.25, 5.59], [5.48, 4.7, 9.93], [9.27, 10.43, 8.76], [1.46, 2.28, 0.93], [9.72, 3.57, 7.95], [2.99, 0.83, 6.2]]}}, "density": {"method": "The volume that VASP's r²SCAN gave after the learned potential's quench.", "known_error": "Against 31 measured amorphous metals it was 3% high on average, and its root-mean-square error in a change was 9%.", "g_per_cm3": 17.3}, "resistivity": {"method": "Calculated by the Kubo–Greenwood formula, in r²SCAN without spin, by our plane-wave PAW DFT code, at 500 eV on a shifted 3×3×3 mesh. The formula's delta function is broadened to a half-width of 0.1 eV at 1/e of its height. The conductivity is averaged over the axes. The structure is VASP's relaxed one, with no thermal motion, so the temperature enters only by the Fermi function. Spin–orbit coupling, localisation beyond the cell, and a real sample's impurities, voids and surfaces are left out.", "known_error": "It narrowly missed our bar on 93 measured amorphous metals with under 40% of Mn, Fe and Co. It was about 10% low on average, and the root-mean-square error of the logarithm was 26% (32% among films), against 53% for one constant. By a split made afterwards, the 71 that are based on transition metals give 21% against 28%, with 83% of clearly different pairs in the right order, where our bar is 85%. All ten that measure over 300 µΩ cm came out at 0.4 to 0.7 of that. Only one of the 93 held nitrogen, and none was a boride or phosphide of an early transition metal.", "cautions": ["Some of these results are doubtful; see the notes after them."], "at_300_k_microohm_cm": 171.0, "at_other_broadenings_microohm_cm": {"0.05 eV": 195.0, "0.2 eV": 158.0, "0.4 eV": 149.0}, "notes_on_the_results": {"cautions": ["In this cell, the program found no broadening at which the conductivity is level at 300 K.", "Among the checked alloys that were calculated at 100 to 200 µΩ cm, one constant did as well as this method (22%), so a small difference from another such alloy may not be real."]}}, "density_of_states": {"method": "Our sums over the same levels, in r²SCAN without spin, by our plane-wave PAW DFT code, each broadened by exp(−x²/s²) with s = 0.15 eV, and counting both spins.", "known_error": "It wasn't checked against measurements. A measured Sommerfeld coefficient is larger than the bare one, by the electrons' coupling to vibrations and spins.", "at_the_fermi_level_per_ev_and_atom": 0.53}, "run_times": ["r²SCAN ground state and Kubo–Greenwood sums in our DFT code (100 atoms): 194 s on 16 vCPUs (AMD EPYC)."]}